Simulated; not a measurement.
{"formula": "RbNdSiSe4", "space_group": "P2_1/m", "property": "band gap", "method": {"name": "HSE06, without phonons or spin–orbit coupling", "program": "our DFT code", "known_error": "In our tests on six semiconductors with 4f electrons in the core, HSE06's gap was narrower than the measured one, mostly an edge of absorption, by 0.35 eV on average and by up to 0.6."}, "notes": ["HSE06's band edges were sought on its k-mesh, at points where the ground state's bands lie at or near their edges, and where its own levels pointed to a narrower gap. So a place that symmetry doesn't fix is usually taken from those bands, and is only rough.", "Real 4f levels can lie within the gap, and absorb light below it.", "Coordinates of k are in the reciprocal axes of the conventional cell.", "The remaining notes are on the crystal's structure and ground state.", "Nd is calculated as trivalent, with its 4f electrons held in the core, so their moment and levels are left out. Its PAW file is pslibrary's, regenerated with an added f projector that was set by agreement with VASP."], "structure": {"cell": {"a": 6.714, "b": 6.927, "c": 9.248, "beta": 108.64}, "sites": [["Rb", "2e", 0.2355, 0.25, 0.4358], ["Nd", "2e", 0.2692, 0.25, 0.949], ["Si", "2e", 0.7105, 0.25, 0.8199], ["Se", "2e", 0.9078, 0.25, 0.0698], ["Se", "2e", 0.9038, 0.25, 0.662], ["Se", "4f", 0.4874, 0.5058, 0.78]], "relaxed_in": "r²SCAN+rVV10", "starting_structure": "a calculated one from the Alexandria database"}, "values": {"band_gap_eV": 2.75, "gap_type": "indirect", "valence_top_at": "Γ", "conduction_bottom_at": "near k = (0.46, 0, −0.21)", "least_direct_gap_eV": 2.93, "least_direct_gap_at": "near k = (0.39, 0, −0.23)"}, "ground_state": {"method": "r²SCAN+rVV10", "program": "our DFT code", "energy_above_hull_meV_per_atom": 0, "band_gap_eV": 2.28, "magnetic_order_without_4f_moments": "none"}, "run_times": {"this_property": ["Our DFT code, HSE06 single point with band energies (14 atoms, 24 k-points, bands at 7 k-points): 2.1 min on 16 vCPUs (AMD EPYC)."]}}